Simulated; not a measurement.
{"property": "core-level binding energies and their shifts (XPS)", "surface": "zinc-blende ZnS(110), with one H₂S for each top Zn, a third of them split into SH and H", "species": "What this step leaves on the surface.", "step": "First ligand exchange, on zinc-blende ZnS(110), with one H₂S for each top Zn, a third of them split into SH and H: AlMe₃ monomer binds at S–H and loses Me as CH₄", "equation": "S–H* + AlMe₃ → S–AlMe₂* + CH₄", "notation": "A star marks what is bound to the surface. Me is methyl. AlMe₃ arrives as a monomer. Such compounds can form dimers or chains, and the energies leave out what it takes to part those.", "molecules": ["AlMe₃, trimethylaluminium (TMA)", "CH₄, methane"], "structure_from": "r²SCAN+rVV10 in our DFT code relaxed it, after a search with a learned potential. In that functional the step's energy is -2.51 eV, where a negative one is downhill. That doesn't show that the step occurs, and the product may have lower forms.", "series": ["Core levels after a step on several surfaces: AlMe₃ monomer binds at X–H and loses Me as CH₄, changing the surface", "Core levels after a step on zinc-blende ZnS(110), with one H₂S for each top Zn, a third of them split into SH and H: MMe₃ binds at S–H and loses Me as CH₄, changing the central atom M"], "slab": "The slab was cut from the bulk crystal, with 5 atomic layers and a bare, relaxed back. The lowest 2 are held. The top's arrangement is the lowest in DFT of several that annealing with the learned potential PET-MAD-S proposed. Here its cell has 30 Zn, 36 S, 17 H, Al and 2 C in all, on 1.22 nm², which makes 0.82 of the added species per nm². Its whole H₂S molecules would probably leave at the temperatures of deposition. The clean face is metastable, as a rearranged form of a slab of 78 atoms lies about 0.1 eV lower in r²SCAN+rVV10.", "definition": "A binding energy is the energy that takes one electron out of that atom's core shell, with the other electrons relaxed and the nuclei held, as in the main line of an X-ray photoelectron spectrum (XPS). It counts from the clean face's vacuum level, with the substrate's own lines held where they are on the clean face, as spectra are aligned in practice. A measured spectrum counts from the sample's Fermi level, and so lies several eV lower, so it's the distances between the lines here, the substrate's included, that compare with one. A shift is this line less the other, so that a positive one is a higher binding energy. Its initial-state part is the change in the depth of the shell's Kohn–Sham level without a hole, and its final-state part is the rest, which is negative where the hole is better screened. Satellites, multiplets and vibrations are left out.", "method": "Plane-wave PAW DFT in VASP 6.6.1, in r²SCAN, HSE06 and PBEsol, all on that one structure, with a cutoff of 450 eV, real-space projectors, Gaussian smearing of 0.05 eV, a shifted 2×2 mesh, and the Coulomb kernel cut off across the vacuum. The PAW files are Zn, S_GW, H, Al_GW and C. Each energy is the difference of two self-consistent total energies, with and without the hole (ΔSCF). The hole is spherical and has no spin, and the rest of the core is frozen. The runs have no spin. The electron leaves the slab. Our own classical correction turns the thin slab, with a hole in every cell, into a thick solid with one hole. It treats the hole as a charge in a layered dielectric (after Komsa and Pasquarello, Phys. Rev. Lett. 110, 095505, 2013), whose permittivity is the slab's own answer to a field in r²SCAN. With a hole the bands' fillings are held, with few or no empty bands, so VASP's warnings of too few bands and of their order are expected. The energy is minimised until a step gains under 3 meV, or for at most 16 steps (twice, if those still gain over 30), in PBEsol from the ground state's orbitals, and then in each other functional from the last one's. That aims at the state which grows out of the ground state, though where the hole pulls an empty level down, electrons can drift into it. HSE06 took one point of that mesh, plus r²SCAN's change from there to the whole mesh. Charges are Bader's, from critic2, and count the hole's own. They're only a rough guide to a shift, since a hole makes its atom's basin swell, and the border between two atoms of one element moves easily. So a species' gain of Bader electrons overstates what the hole draws from the slab, most of all where its atom is bonded to the surface. A bond here is a distance within about 0.4 Å of the sum of two covalent radii. For H that is 0.3 Å, so a line's fragment may be named without an H that bridges to the surface.", "scale": "The calculation gives only differences, so each functional is made to match one measured line of each element, which no shift depends on: Al 2p3/2 at 72.7 eV from the Fermi level in aluminium (as given by Preobrajenski et al., 2021), with HSE06 made to match r²SCAN on AlCl3 gas instead; C 1s at 290.84 eV in CH4 gas (as given by Wang and Chong, 2025); S 2p3/2 at 170.2 eV in H2S gas (as given by Jolly, 1980); Zn 2p3/2 at 1021.8 eV from the Fermi level in zinc (as given by the X-Ray Data Booklet), with HSE06 made to match r²SCAN on ZnMe2 gas instead. ", "known_errors": "Our lab check was on bare and ended faces of Si, Ge, diamond and SiC, small organic molecules on Si and Ge, and bare III–V faces. r²SCAN missed 31 measured shifts between two lines of one element in one sample by 0.12 eV on average, or 25% of their mean size (HSE06 by 0.12 eV and PBEsol by 0.14 eV), and by 0.6 at most, and had the right sign in 24 of the 25 of 0.2 eV or more. It missed 6 distances between lines of unlike elements by 0.17 eV on average, or 0.06% (HSE06 by 0.16 eV and PBEsol by 0.24 eV), and by 0.3 at most. In a change of those from one species or surface to another it missed by 0.23 eV, or 25% of the changes' mean size. That met our own marks. It had no case like this one, with such a species on this sort of substrate, so these values' errors may be larger. The scale of Al and Zn is set in a metallic crystal, and carries over to other materials less well. On such scales r²SCAN's binding energies of gases were off from measurements by -0.1 to +0.1 eV for Sn, -1.2 to -0.3 eV for Ti, -1.1 to -0.3 eV for Cr, +0.3 to +0.4 eV for Fe and +0.2 to +0.9 eV for Co (at most 0.3%), and no other element was tested. A distance between such a line and another element's has that error too, and shifts between like compounds should be surer. On the molecules by which we chose the PAW files, r²SCAN's shifts differed on average from those of all-electron PySCF, whose whole core relaxes, by 0.15 eV for Al (6%; 6 molecules; 0.09 eV in the final-state part alone), 0.05 eV for C (1%; 10 molecules; 0.03 eV in the final-state part alone), 0.29 eV for S (6%; 6 molecules; 0.05 eV in the final-state part alone) and 0.14 eV for Zn (6%; 3 molecules; 0.29 eV in the final-state part alone). In tests on a few insulators and semiconductors, a line moved by 0.03 eV on average and 0.16 at most with the holes twice as far apart, at the same coverage (21 holes, in PBEsol); by 0.03 eV on average and 0.10 at most with a thicker slab (9 holes, in PBEsol); by 0.01 eV on average and 0.08 at most with a finer k-mesh (15 holes, in PBEsol); by 0.03 eV on average and 0.13 at most with a cutoff of 600 eV and exact projectors (9 holes, in r²SCAN). Between our thin slabs of one compound, the distance of the substrate's own lines from each other varies by up to about 0.4 eV (0.7 in SrTiO₃). No shift of a surface species from a free molecule was checked against measurements, and such a one also has the error of the face's vacuum level. The lines are for this coverage, and include the field of the species in the other cells. In three PBEsol tests outside metals, a quarter of the coverage moved a line by 0.14 to 0.37 eV, or 14 to 27% of the species' change to the vacuum level. A line also depends on its structure: bonds 0.02 Å shorter moved one molecule's Hf 4f by 0.22 eV.", "substrate": {"about": "Its own lines are of a hole on one atom near the clean slab's middle, which is only 6 Å under its outermost atoms, moved by their initial-state shifts to the mean of that element's atoms there.", "binding_energy_eV": {"Zn 2p3/2": {"r²SCAN": 1026.57, "HSE06": 1026.63, "PBEsol": 1026.46}, "S 2p3/2": {"r²SCAN": 166.37, "HSE06": 166.36, "PBEsol": 166.47}}, "electronic_permittivity_in_the_slab's_middle_in_r²SCAN": 5.4, "change_of_the_vacuum_level_from_the_clean_face's_in_r²SCAN_eV": 0.13}, "lines": [{"line": "Al 2p3/2", "atom": "Al1", "which_is": "Al in C2H6Al, bonded to 2 C, and to 2 S of the surface", "atoms_like_it_with_itself": 1, "bond_lengths_ang": {"C": [1.96, 1.96], "surface S": [2.36, 2.38]}, "height_over_the_clean_face's_outermost_heavy_atom_ang": 1.3, "binding_energy_eV": {"r²SCAN": 77.91, "HSE06": 77.88, "PBEsol": 77.8}, "shifts": [{"from": "free AlMe3's Al bonded to 3 C", "eV": {"r²SCAN": -1.43, "HSE06": -1.42, "PBEsol": -1.52}, "initial-state_part_in_r²SCAN_eV": 0.32, "final-state_part_in_r²SCAN_eV": -1.75}], "in_r²SCAN": {"bader_charge_without_and_with_the_hole_e": [2.26, 2.2], "species'_gain_of_bader_electrons_with_the_hole": 0.52, "correction_for_the_hole's_images_already_included_eV": 2.9}}, {"line": "C 1s", "atom": "C2", "which_is": "C in C2H6Al, bonded to 3 H and Al", "atoms_like_it_with_itself": 2, "bond_lengths_ang": {"H": [1.09, 1.09, 1.1], "Al": [1.96]}, "height_over_the_clean_face's_outermost_heavy_atom_ang": 2.5, "binding_energy_eV": {"r²SCAN": 288.08, "HSE06": 288.11, "PBEsol": 288.15}, "shifts": [{"from": "free AlMe3's C bonded to 3 H and Al", "eV": {"r²SCAN": -1.38, "HSE06": -1.37, "PBEsol": -1.39}, "initial-state_part_in_r²SCAN_eV": -0.17, "final-state_part_in_r²SCAN_eV": -1.21}], "in_r²SCAN": {"bader_charge_without_and_with_the_hole_e": [-0.72, -1.35], "species'_gain_of_bader_electrons_with_the_hole": 0.13, "range_of_the_like_atoms'_initial-state_shifts_from_this_one_eV": [0.0, 0.09], "correction_for_the_hole's_images_already_included_eV": 3.14}}, {"line": "S 2p3/2", "atom": "S3", "which_is": "surface S bonded to H and Zn, and to Al of the species", "atoms_like_it_with_itself": 2, "bond_lengths_ang": {"H": [1.35], "Zn": [2.33], "species Al": [2.36]}, "hydrogen_bonds": ["donated to S, 2.49 Å from the H"], "height_over_the_clean_face's_outermost_heavy_atom_ang": 0.0, "binding_energy_eV": {"r²SCAN": 167.2, "HSE06": 167.21, "PBEsol": 167.19}, "shifts": [{"from": "the substrate's own line", "eV": {"r²SCAN": 0.83, "HSE06": 0.85, "PBEsol": 0.71}, "initial-state_part_in_r²SCAN_eV": 0.09, "final-state_part_in_r²SCAN_eV": 0.74}], "in_r²SCAN": {"bader_charge_without_and_with_the_hole_e": [-0.67, -0.46], "range_of_the_like_atoms'_initial-state_shifts_from_this_one_eV": [0.0, 0.13], "correction_for_the_hole's_images_already_included_eV": 2.68}}], "agreement_of_the_functionals": {"shifts_whose_sign_they_agree_on": 3, "shifts_whose_sign_they_disagree_on": 0, "their_mean_span": "0.09 eV, or 7% of the shifts' mean size"}, "clean_face's_top_atoms'_binding_energies_in_r²SCAN_eV": ["S bonded to 2 H and Zn, 0.1 Å deep: 168.48", "S bonded to H and Zn, 0.0 Å deep: 166.49", "S bonded to H and 3 Zn, 2.2 Å deep: 167.68", "S bonded to 3 Zn, 1.9 Å deep: 166.10", "S bonded to 4 Zn, 3.8 Å deep: 166.49"], "structure": {"about": "In Å, with z along the outward normal. The atoms with lines are numbered, and the rest of the species and the slab's nearest atoms follow.", "cell_ang": [[11.391, 0.0, 0.0], [0.0, 10.739, 0.0], [0.0, 0.0, 23.0]], "atoms": ["Al1 0.00 0.00 0.00", "C2 -0.03 1.53 1.22", "S3 1.94 0.33 -1.30", "C -0.03 -1.88 0.53", "H -1.03 -2.33 0.49", "H 0.34 -2.00 1.56", "H 0.62 -2.50 -0.10", "H -0.94 1.55 1.83", "H 0.82 1.52 1.91", "H 0.02 2.47 0.67", "H 1.52 1.49 -1.86", "Zn 2.06 -0.93 -3.25", "S -1.87 0.44 -1.42", "H -0.13 -3.01 -2.38", "H 0.76 -4.75 -1.31", "H -1.23 1.48 -2.03", "H 2.57 -3.99 -1.85", "H -1.44 -5.89 -0.52", "S 2.07 -5.13 -1.28", "S -1.78 -4.90 -1.37", "H 5.03 1.33 -1.84", "S 0.01 -2.20 -3.45"]}, "run_times": ["the ground state of a slab in VASP, in PBEsol and then r²SCAN, with its answer to a field (86 atoms): 1,072 s on 16 vCPUs (AMD EPYC).", "the ground state of a slab in VASP, in PBEsol and then r²SCAN and then HSE06 (86 atoms): 1,560 s on 16 vCPUs (AMD EPYC).", "a core hole of a slab in VASP, in PBEsol and then r²SCAN, 3 runs (86 atoms): 327 to 834 s each on 16 vCPUs (AMD EPYC, Intel Xeon).", "a core hole of a slab in VASP, in PBEsol and then r²SCAN and then HSE06, 3 runs (86 atoms): 774 to 1,177 s each on 16 vCPUs (AMD EPYC)."]}